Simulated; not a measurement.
{"property": "energy of a planar fault", "host": "ZnS", "host_structure": "wurtzite", "fault": "I2 stacking fault on (0 0 0 1)", "series": ["The I2 stacking fault on (0 0 0 1) in wurtzite crystals", "Planar faults in wurtzite ZnS"], "definition": "The energy is the excess over the perfect crystal, for each unit of the fault's area. A negative energy means that the faulted crystal lies below the perfect one.", "method": "r²SCAN, with plane waves and PAW, in a periodic cell of 32 atoms with no vacuum, and one fault in its 50 Å. The stacking defines the structure, so none was searched for. The atoms and the cell relaxed along the normal, keeping the threefold symmetry. The plane waves faded out smoothly about a cutoff of 360 eV, with Gaussian smearing of 0.01 eV, and energies are taken to zero width. It was relaxed on 7×7×1 (generalised) k-points, and its energy is on 12×12×1. The DFT code's search for lower electronic states ran on each final structure, and included magnetic ones. HSE06, PBEsol and LDA repeated it as single points on r²SCAN's structures, at 300, 300 and 300 eV. The structures were scaled by 0.994 for PBEsol and 0.983 for LDA, which brings the pure host to that functional's own volume. HSE06 took the coarser mesh, and its energies add r²SCAN's change from that to the finer one. TASK gave band edges alone. There is no spin–orbit coupling, and no vibration or temperature. Neighbours are listed out to 2.85 Å, or to 1.22 times the nearest one's distance if that is more.", "known_errors": "Against measured intrinsic, I2 and single Shockley faults in 20 semiconductors, the median error was 10% (6 mJ/m²) in r²SCAN, 11% in HSE06, 18% in PBEsol and 29% in LDA. r²SCAN missed by a factor of 1.7 to 4.6 in ZnO, where it was low, and in GaN, InN, BeO, ZnS and ZnSe, where it was high. Other stackings' energies weren't checked. Cells half as long again moved 14 faults' energies by 1.2 mJ/m² (0.5%) on average, and at most by 9 (2.5%).", "fault_energy_mJ_per_m2": {"r2SCAN": -13.3, "HSE06": -6.6, "PBEsol": -14.0, "LDA": -18.0}, "agreement": "The methods agree on the sign. They span 11.4, or 88% of their mean size.", "beyond_DFT": {"about": "The random-phase approximation on r²SCAN's orbitals, in the DFT code, for unrelaxed and evenly spaced layers in a cell of 16 atoms, on 9×9×2 k-points, at 570 eV with screening to 300. The estimate adds its difference from r²SCAN there to r²SCAN's relaxed energy. On 19 measured faults such estimates had a median error of 16% (4 mJ/m²), against about 10% for r²SCAN.", "in_that_cell_mJ_per_m2": {"r2SCAN": -12.9, "RPA": -7.2}, "RPA_estimate_mJ_per_m2": -7.6}, "band_edges": {"about": "These are one-electron levels of the repeated cell, with no exciton. Each shift is from the perfect crystal's edge, aligned by the atoms' potentials midway between faults, and a narrowing over the gap means that the bands overlap. r²SCAN looked for the edges at the crystal's valleys and along lines of the plane's zone, and the other functionals took its best k-points, which are in the cell's first two reciprocal vectors. A share is a level's within 7 Å of a fault's middle, where 31% of the atoms lie. A level that the fault binds weakly or repels depends on the faults' spacing, and on the field that their steps of potential leave between them. A shift away from the gap comes from the repetition, and a lone fault has none. Against 12 measured falls of an exciton's energy at stacking faults, HSE06's narrowing had a median error of 23% (0.03 eV). It was within 15% for six of seven faults in 4H-SiC and 78% too large for the (4,1) fault, and 31 to 52% too small in GaN, ZnO and GaAs. Other boundaries' levels weren't checked. Cells half as long again moved five narrowings by 0.02 eV (14%) on average, and more than doubled 3C-SiC's, which is polar.", "HSE06": {"perfect_gap_eV": 3.443, "narrowing_eV": 0.012, "last_filled_level": {"shift_eV": -0.002, "share_near_a_fault": 0.24, "k_in_the_plane": [0.0, 0.0]}, "first_empty_level": {"shift_eV": -0.013, "share_near_a_fault": 0.37, "k_in_the_plane": [0.0, 0.0]}}, "r2SCAN": {"perfect_gap_eV": 2.784, "narrowing_eV": 0.012, "last_filled_level": {"shift_eV": -0.001, "share_near_a_fault": 0.25, "k_in_the_plane": [0.0, 0.0]}, "first_empty_level": {"shift_eV": -0.013, "share_near_a_fault": 0.37, "k_in_the_plane": [0.0, 0.0]}}, "TASK": {"perfect_gap_eV": 4.0, "narrowing_eV": 0.02, "last_filled_level": {"shift_eV": 0.0, "share_near_a_fault": 0.27, "k_in_the_plane": [0.0, 0.0]}, "first_empty_level": {"shift_eV": -0.021, "share_near_a_fault": 0.41, "k_in_the_plane": [0.0, 0.0]}}, "agreement_on_the_narrowing": "The methods agree on the sign. They span 0.008, or 55% of their mean size."}, "rise_in_an_electron's_potential_energy_across_the_fault_towards_the_cation_face_eV": {"r2SCAN": -0.022, "HSE06": -0.028, "PBEsol": -0.016, "LDA": -0.008}, "at_the_fault_r2SCAN": {"energy_for_each_cell_of_the_plane_meV": -10.4, "area_of_that_cell_ang2": 12.55, "on_the_coarser_mesh_mJ_per_m2": -13.2, "expansion_along_the_normal_ang": -0.018, "before_relaxing_mJ_per_m2": -12.9, "layers_by_cubic_or_hexagonal_stacking": "hhhhhhhcchhhhhhh", "nearest_inequivalent_atoms": [{"element": "S", "height_ang": -3.51, "stacking": "hexagonal", "neighbours_ang": "3 Zn at 2.333, 1 Zn at 2.338", "bader_charge_e": -0.97}, {"element": "Zn", "height_ang": -2.73, "stacking": "cubic", "neighbours_ang": "4 S at 2.333", "bader_charge_e": 0.97}, {"element": "S", "height_ang": -0.39, "stacking": "cubic", "neighbours_ang": "4 Zn at 2.333", "bader_charge_e": -0.97}, {"element": "Zn", "height_ang": 0.39, "stacking": "cubic", "neighbours_ang": "4 S at 2.333", "bader_charge_e": 0.97}, {"element": "S", "height_ang": 2.72, "stacking": "cubic", "neighbours_ang": "4 Zn at 2.334", "bader_charge_e": -0.97}, {"element": "Zn", "height_ang": 3.51, "stacking": "hexagonal", "neighbours_ang": "4 S at 2.335", "bader_charge_e": 0.97}]}, "perfect_crystal_r2SCAN": {"space_group": "P6_3mc (186)", "unstrained_cell_to_which_the_indices_refer": {"a_ang": 3.807, "b_ang": 3.807, "c_ang": 6.246, "alpha": 90.0, "beta": 90.0, "gamma": 120.0}, "bulk_modulus_at_fixed_shape_and_sites_GPa": 78, "unstrained_gap_eV": 2.78, "atoms": [{"element": "S", "neighbours_ang": "4 Zn at 2.335", "bader_charge_e": -0.98}, {"element": "Zn", "neighbours_ang": "4 S at 2.335", "bader_charge_e": 0.98}]}, "structure_r2SCAN": {"space_group": "R3m (160)", "cell_ang": [[3.807, 0.0, 0.0], [1.903, 3.297, 0.0], [-1.903, -1.099, 49.953]], "atoms_ang": ["Zn 0.000 0.000 0.009", "S 0.000 0.000 2.347", "Zn 1.903 1.099 3.132", "S 1.903 1.099 5.470", "Zn 0.000 0.000 6.255", "S 0.000 0.000 8.593", "Zn 1.903 1.099 9.379", "S 1.903 1.099 11.716", "Zn 0.000 0.000 12.502", "S 0.000 0.000 14.839", "Zn 1.903 1.099 15.625", "S 1.903 1.099 17.963", "Zn 0.000 0.000 18.748", "S 0.000 0.000 21.086", "Zn 1.903 1.099 21.867", "S 1.903 1.099 24.201", "Zn 3.807 2.198 24.980", "S 3.807 2.198 27.315", "Zn 0.000 0.000 28.099", "S 0.000 0.000 30.437", "Zn 3.807 2.198 31.223", "S 3.807 2.198 33.560", "Zn 0.000 0.000 34.346", "S 0.000 0.000 36.683", "Zn 3.807 2.198 37.469", "S 3.807 2.198 39.806", "Zn 0.000 0.000 40.592", "S 0.000 0.000 42.930", "Zn 3.807 2.198 43.715", "S 3.807 2.198 46.053", "Zn 0.000 0.000 46.838", "S 0.000 0.000 49.176"]}, "run_times": ["r²SCAN relaxation of the perfect crystal, in the DFT code (4 atoms): 10 s on 8 vCPUs (AMD EPYC).", "r²SCAN relaxation of a fault, with single points of it and of the perfect crystal, in the DFT code (32 atoms): 123 s on 16 vCPUs (AMD EPYC).", "HSE06 single points on r²SCAN's structures, in the DFT code (32 atoms): 419 s on 16 vCPUs (Intel Xeon).", "PBEsol search for the perfect crystal's volume, in the DFT code (4 atoms): 4 s on 8 vCPUs (AMD EPYC).", "PBEsol single points on r²SCAN's structures, in the DFT code (32 atoms): 41 s on 16 vCPUs (AMD EPYC).", "LDA search for the perfect crystal's volume, in the DFT code (4 atoms): 4 s on 8 vCPUs (AMD EPYC).", "LDA single points on r²SCAN's structures, in the DFT code (32 atoms): 60 s on 16 vCPUs (AMD EPYC).", "TASK single points on r²SCAN's structures, in the DFT code (32 atoms): 136 s on 16 vCPUs (AMD EPYC).", "r²SCAN single points with the RPA's energy, on short unrelaxed cells, in the DFT code (16 atoms): 73 s on one H100."]}